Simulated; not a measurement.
{"formula": "CsClO3", "space_group": "R3m", "property": "band gap", "method": {"name": "HSE06, without phonons or spin–orbit coupling, but for the values that name the coupling", "program": "dft"}, "notes": ["Coordinates of k are in the reciprocal axes of the conventional cell."], "structure": {"cell": {"a": 6.434, "c": 8.211}, "sites": [["Cs", "3a", 0, 0, 0], ["Cl", "3a", 0, 0, 0.4644], ["O", "9b", 0.1241, 0.8759, 0.3953]], "relaxed_in": "r²SCAN", "starting_structure": "a measured one from the Crystallography Open Database"}, "values": {"band_gap_eV": 6.99, "gap_type": "direct", "valence_top_at": "zone-boundary point k = (0, 0, 1.5)", "conduction_bottom_at": "zone-boundary point k = (0, 0, 1.5)", "least_direct_gap_eV": 6.99, "band_gap_with_spin_orbit_eV": 6.96}, "ground_state": {"method": "r²SCAN", "program": "dft", "energy_above_hull_meV_per_atom": 90, "band_gap_eV": 5.79, "magnetic_order": "none"}, "notes_on_the_results": {"notes": ["The gap with spin–orbit coupling is HSE06's, less the 0.03 eV that the coupling takes from the gap in r²SCAN on this structure."], "on_the_method": {"known_error": "In our tests on 19 crystals other than halides to which it gave over 6 eV, HSE06 missed the measured gap, mostly an edge of absorption, by 0.65 eV on average, and was usually too narrow."}}, "run_times": {"this_property": ["HSE06 single point with band energies (5 atoms, 54 k-points, bands at 2 k-points): 7 s on 16 vCPUs (AMD EPYC).", "r²SCAN+SOC single point with band energies (5 atoms, 108 k-points, with a search for the band edges over many further k-points): 7 s on 16 vCPUs (AMD EPYC).", "Together these used 3.7 vCPU-minutes.", "Of these, the runs added for a study of the band edges with spin–orbit coupling (methods run: r²SCAN+SOC) used 1.9 vCPU-minutes.", "A calculation may also rest on runs that weren't added for it."]}}